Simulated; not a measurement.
{"property": "adsorption energy", "adsorbate": "SiH3(NMe2)", "adsorbate_name": "(dimethylamino)silane", "adsorbate_formula": "C2H9NSi", "surface": "bare monoclinic ZrO₂(-111)", "series": ["Adsorption of the dimethylaminosilanes on bare monoclinic ZrO₂(-111), changing the number of amino groups", "Adsorption of the monoaminosilanes on bare monoclinic ZrO₂(-111), changing the amino group", "Adsorption of SiH3(NMe2) on bare oxides, changing the oxide", "Adsorption of SiH3(NMe2) on monoclinic ZrO₂(-111), changing how the surface is ended"], "definition": "The energy of the slab with one adsorbate, less those of the relaxed clean slab and the free adsorbate, so that a negative one means binding. It has no zero-point, thermal or spin–orbit term.", "method": "Plane-wave PAW DFT, with a dipole correction and Gaussian smearing of 0.01 eV, extrapolated to none. r²SCAN+rVV10 relaxed the slabs at a cutoff of 570 eV with the Γ point. rev-vdW-DF2, RPBE-D3, HSE06-D3 and ωB97M-V are self-consistent single points on those structures, at 510 eV (570 for ωB97M-V). D3 is the dftd3 library's, with zero damping for RPBE and Becke–Johnson damping for HSE06. The free adsorbate is in a box, at Γ, relaxed from a conformer that the learned potential OrbMol chose. The DFT code's cutoffs are the middle of a smooth edge, and its single points have its search for lower electronic states. The slab's runs have no spin, and that with the adsorbate was tested for a magnetic state.", "slab": "The slab was cut from the bulk crystal, with 3 trilayers, of which the lowest is held. Its back is bare and relaxed. Its cell has 72 O and 36 Zr, and one adsorbate on one side, which is 0.75 per nm².", "search": "The learned potential PET-MAD with D3 and another learned potential proposed poses from 240 starts and 48 further moves. DFT took a few steps in 10 trials, and went on to relax 4. The search was for the whole molecule, and didn't look for its reactions, whose products may lie much lower. Starts were put in contact, so a barrier may lie between the gas and a structure here.", "known_errors": "Against 25 measured energies of small molecules on bare MgO, TiO₂ and ZnO, r²SCAN+rVV10 passed our check. It missed them by 0.12 eV on average (20% of their mean), always binding too strongly, and changes between like cases by 0.08 eV (23%). The other methods' errors in the energies were 9% in rev-vdW-DF2, 17% in RPBE-D3, 24% in HSE06-D3 and 19% in ωB97M-V. None of those adsorbates had Si, so this case counts as unchecked. In 76 adsorptions of molecules on silicon and, less often, its oxide and nitride, mostly weak ones, the mean differences from our values corrected to CCSD(T) were 8% (0.05 eV) for r²SCAN+rVV10, 10% for rev-vdW-DF2, 12% for ωB97M-V, 15% for RPBE-D3 and 17% for HSE06-D3. In 70 random cases, two searches that were at least as thorough as this one differed by over 0.05 eV in five (by up to 1.2 eV, or about 50%), and in a sixth only one of them found a minimum with the molecule whole. So a lower structure is missed in a few per cent or more. In 25 cases, 1.3 to 2 times the area moved the energy by 0.02 eV on average (1%), and 0.19 at most. In 27 cases on nine crystalline faces, a slab half as thick again moved it by 0.01 eV on average (1%) and 0.08 at most, but on rutile TiO₂(110) the thickness moved it by up to 0.3 eV (12%).", "adsorption_energy_eV": {"r²SCAN+rVV10": -1.72, "rev-vdW-DF2": -1.36, "RPBE-D3": -1.24, "HSE06-D3": -1.89, "ωB97M-V": -1.81}, "agreement": "The 5 functionals agree on the sign. They span 0.65 eV, or 38% of r²SCAN+rVV10's value.", "log10_of_the_desorption_rate_per_s": {"about": "Only an estimate, which takes the binding energy for the barrier. Its prefactor of 1e16 per second is assumed, and could be off by two or three powers of ten. Each 0.1 eV of error in the energy is about another, and r²SCAN+rVV10 mostly binds too strongly, so the true rate is probably higher, and may lie outside the range. A reaction may come first.", "150 °C": {"r²SCAN+rVV10": -4, "range_over_the_functionals": [-7, 1]}, "300 °C": {"r²SCAN+rVV10": 1, "range_over_the_functionals": [-1, 5]}}, "in_r²SCAN+rVV10": {"geometry": {"about": "A bond here is a distance within 0.4 Å of the sum of two covalent radii, or 0.3 Å with H.", "binding": "Its Si is bonded to 1 O of the surface; 1 of its H is bonded to 1 Zr of the surface; its N is bonded to 1 Zr of the surface.", "bonds_to_the_surface": {"adsorbate Si (which had bonds to 3 H and 1 N) to surface O (which had bonds to 2 Zr)": {"ang": [1.68], "bond_index_ICOBI": [0.7]}, "adsorbate H (which had bonds to 1 Si) to surface Zr (which had bonds to 6 O)": {"ang": [2.07], "bond_index_ICOBI": [0.32]}, "adsorbate N (which had bonds to 2 C and 1 Si) to surface Zr (which had bonds to 6 O)": {"ang": [2.49], "bond_index_ICOBI": [0.36]}}, "height_of_its_lowest_N_over_the_outermost_O_ang": 1.08, "its_most_changed_bonds_free_and_adsorbed_ang": {"Si–H": [[1.483, 1.715], [1.496, 1.52], [1.483, 1.492]], "Si–N": [[1.717, 1.87]], "C–N": [[1.45, 1.483], [1.45, 1.478]]}, "angles_free_and_adsorbed_deg": {"at its bonded N": [[112.9, 120.3, 120.3], [106.0, 110.9, 113.4]]}, "largest_move_in_the_slab_but_for_H_ang": {"O": 0.38}, "shortest_distance_to_its_periodic_images_ang": 7.66}, "parts_of_the_energy_eV": {"straining_the_slab": 1.18, "straining_the_adsorbate": 2.3, "joining_the_two_in_those_shapes": -5.2}, "rVV10's_term_within_the_whole_eV": -0.52, "bader_charges_e": {"net_on_the_adsorbate's_atoms": 0.2, "at_its_closest_bonds_before_and_after": {"adsorbate Si (which had bonds to 3 H and 1 N)": [2.9, 3.0], "surface O (which had bonds to 2 Zr)": [-1.21, -1.51], "adsorbate H (which had bonds to 1 Si)": [-0.7, -0.65], "adsorbate N (which had bonds to 2 C and 1 Si)": [-1.54, -1.43]}}, "dipole_of_the_free_adsorbate_debye": 1.03, "shift_of_the_vacuum_level_on_adsorption_eV": -0.13, "other_relaxed_structures": [{"binding": "2 of its H are each bonded to 1 Zr of the surface; its N is bonded to 1 Zr of the surface; its Si is bonded to 2 O of the surface.", "closest_bonds": ["adsorbate H (which had bonds to 1 Si) to surface Zr (which had bonds to 6 O), 2.00 Å", "adsorbate N (which had bonds to 2 C and 1 Si) to surface Zr (which had bonds to 6 O), 2.40 Å"], "energy_from_the_same_zero_eV": -1.7}, {"binding": "Its N is bonded to 1 Zr of the surface; its Si is bonded to 1 O of the surface.", "closest_bonds": ["adsorbate N (which had bonds to 2 C and 1 Si) to surface Zr (which had bonds to 6 O), 2.28 Å", "adsorbate Si (which had bonds to 3 H and 1 N) to surface O (which had bonds to 2 Zr), 1.70 Å"], "energy_from_the_same_zero_eV": -1.61}], "structure": {"about": "In Å, from the slab's nearest atom, with z along the outward normal.", "cell_ang": [[11.97, 0.0, 0.0], [-4.981, 11.115, 0.0], [0.0, 0.0, 30.0]], "adsorbate": ["Si 0.37 1.07 1.24", "H -1.28 1.47 1.00", "H 0.01 0.75 2.65", "H 1.85 0.73 1.24", "C 1.95 3.25 1.91", "N 0.80 2.88 1.05", "C -0.30 3.79 1.44", "H 1.69 3.17 2.97", "H 2.23 4.29 1.72", "H 2.80 2.61 1.70", "H -0.48 3.73 2.52", "H -0.08 4.82 1.19", "H -1.25 3.45 1.00"], "nearest_atoms_of_the_slab": ["O 0.00 0.00 0.00", "Zr -1.81 0.89 -0.92", "O -2.92 2.77 -0.52", "O 3.44 2.62 -0.63", "O 0.31 4.84 -1.23", "Zr -1.71 4.29 -1.26", "Zr 1.46 3.04 -1.35", "O -0.55 2.45 -1.33", "O 2.78 -1.03 -0.54", "O 0.46 7.32 -0.04", "Zr 3.96 0.58 -1.18", "O 1.90 1.04 -1.97", "O -2.30 6.37 -0.59", "O 3.44 6.45 -0.49", "O -2.96 -1.06 -0.54", "Zr 0.97 -0.96 -1.60", "Zr 1.56 6.51 -1.48", "Zr 4.58 4.54 -0.95", "O -0.84 -0.11 -2.46", "O 6.11 3.67 -0.04"]}}, "orbital_levels_from_the_vacuum_eV": {"about": "A thin slab's edges differ from a thick crystal's, and may be those of either face. An empty level within 1.2 eV of the vacuum is left out.", "r²SCAN+rVV10": {"clean_slab_over_the_whole_zone": {"highest_filled": -6.85, "lowest_empty": -2.74}, "free_adsorbate": {"highest_filled": -5.36}, "with_the_adsorbate_on_the_mesh": {"highest_filled": -6.23, "lowest_empty": -2.58, "shares_of_those_on_the_adsorbate": [0.76, 0.01]}}, "HSE06": {"clean_slab_over_the_whole_zone": {"highest_filled": -7.54, "lowest_empty": -2.34}, "free_adsorbate": {"highest_filled": -6.06}, "with_the_adsorbate_on_the_mesh": {"highest_filled": -6.75, "lowest_empty": -2.19, "shares_of_those_on_the_adsorbate": [0.78, 0.01]}}}, "runs_below": "They are those on the slab with its adsorbate, and any that ran out of memory. The references' had like inputs, and are left out with their warnings. The first steps were stopped after six on purpose, which the DFT code can call a failure.", "run_times": ["relaxations with a learned potential, and not DFT (121 atoms): 27 s on one shared H100.", "search for poses with the learned potential PET-MAD-S 1.6.0 and D3 (121 atoms): 1,301 s on 16 vCPUs (AMD EPYC).", "r²SCAN+rVV10 first steps from several poses in the DFT code, 3 runs (121 atoms): 241 to 461 s each on 8 vCPUs (AMD EPYC).", "r²SCAN+rVV10 relaxation, 4 runs (121 atoms): 135 to 190 s each on 8 vCPUs (AMD EPYC).", "r²SCAN+rVV10 single point (121 atoms): 460 s on 8 vCPUs (AMD EPYC).", "run in the DFT code that needed more memory, 2 runs: 235 to 251 s each on 8 vCPUs (AMD EPYC).", "r²SCAN+rVV10 single point, 2 runs (121 atoms): 124 to 184 s each on 16 vCPUs (AMD EPYC).", "rev-vdW-DF2 and RPBE single points (121 atoms): 70 s on 8 vCPUs (AMD EPYC).", "HSE06 single point (121 atoms): 19 s on one H200.", "ωB97M-V single point (121 atoms): 28 s on one H200."]}